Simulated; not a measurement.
{"formula": "CaIrF6", "space_group": "R-3", "property": "orbital make-up of the electronic states", "method": {"name": "r²SCAN, with Löwdin's projections of the states", "program": "our DFT code", "known_error": "In our tests on 61 crystals, our DFT code and VASP agreed within 0.05 eV on a centre and 1 point on a share nine times in ten, but another choice of orbitals often changes a share by 10 to 60% of itself, and typically moves a centre by 0.1 eV, or by 0.3 for an early metal's d and 0.7 for a metal's p."}, "notes": ["Our DFT code projects the states on free atoms' orbitals, made orthogonal by Löwdin's method, and our own script averages over energy, so counts and shares are approximate.", "A shell's centre is the mean energy of the middle 80% of its filled states, over all its element's atoms, and its marks are the means around their 10% and 90% points. Its count includes its share of the bonds, so a formally empty shell has one too.", "What a shell has below the lowest energy that is counted, as in the 2s bands of N, O and F, is left out, so its count can be short.", "Energies are from the valence-band top, and states are counted down to −12 eV. A shell may have gaps between its marks, so its centre is a mean and needn't be a level. Weight in a distant band can pull a mark far out, and the centre too.", "The shares of the highest filled and the lowest empty state are means over any states that are degenerate with them. Those within 0.3 eV can differ, since a flatter band nearby can outweigh that state.", "The rest of the states lies in shells that aren't named, such as most elements' outer s, or in no orbital, as between the atoms. Most metals' empty p shells aren't projected on, so their neighbours' counts and shares take in part of that weight.", "The empty d shell of Ca is projected on for the shares, and not for the counts.", "The d shell of Ca is wide enough to take in part of the neighbours' states, so its weight in the filled states can be too high.", "These states are calculated without spin–orbit coupling, which would split Ir 5d.", "The remaining notes are on the crystal's structure and ground state.", "With spin–orbit coupling a gap in r²SCAN is usually too narrow, so it needn't be nearer the real one than the gap without.", "The magnetic orders were compared without spin–orbit coupling, which is strong on Ir, and can change which is lowest.", "r²SCAN can choose the wrong magnetic order, or give one to a crystal that really has none."], "caution": "The crystal's structure or ground state is in some doubt; see the notes after the results.", "structure": {"cell": {"a": 5.29, "c": 14.804}, "sites": [["Ca", "3a", 0, 0, 0], ["Ir", "3b", 0, 0, 0.5], ["F", "18f", 0.0325, 0.3752, 0.2441]], "relaxed_in": "r²SCAN", "starting_structure": "a calculated one, made by putting other elements into a structure from the Materials Project or the Crystallography Open Database and relaxing it with the learned potential PET-OMat"}, "values": {"filled_shells": {"Ir 5d": {"electrons_per_atom": 6.4, "centre_eV": -3.28, "lower_mark_eV": -7.2, "upper_mark_eV": -0.1}, "F 2p": {"electrons_per_atom": 5.6, "centre_eV": -4.59, "lower_mark_eV": -6.7, "upper_mark_eV": -3.0}}, "shares_within_0.3_eV_of_the_valence_band_top_percent": {"Ir 5d": 68, "F 2p": 30, "Ca 3d": 1, "the rest": 1}, "shares_within_0.3_eV_of_the_conduction_band_bottom_percent": {"Ir 5d": 72, "F 2p": 26, "Ca 3d": 1, "the rest": 1}, "shares_of_the_highest_filled_state_percent": {"Ir 5d": 67, "F 2p": 32, "the rest": 1}, "shares_of_the_lowest_empty_state_percent": {"Ir 5d": 74, "F 2p": 22, "Ca 3d": 2, "the rest": 1}, "other_spins_edge_below_the_valence_band_top_eV": 0.3, "other_spins_edge_above_the_conduction_band_bottom_eV": 2.72, "top_and_bottom_have_opposite_spins": false}, "ground_state": {"method": "r²SCAN", "program": "our DFT code", "energy_above_hull_meV_per_atom": 0, "magnetic_order": "ferromagnetic", "kind_of_order_is_decided_in_this_method": false}, "notes_on_the_results": {"notes": ["The remaining notes are on the crystal's structure and ground state.", "The magnetic order is undecided, since the lowest states are too close to rank with confidence.", "The gap depends on the order: in r²SCAN and on the same k-points, another state, with opposed spins and no net moment, has a gap that is 0.09 eV wider.", "Without a U, the gap in r²SCAN of a compound with moments on an open d shell can be several times too narrow.", "Spin–orbit coupling takes the ground state's largest spin moment from 0.52 to 0.33 μB."]}, "run_times": {"this_property": ["Our DFT code, r²SCAN single point with density of states, 2 runs (8 atoms, 7×7×7 k-mesh, 13×13×13 k-mesh for the density of states, spin-polarised): 21 to 29 s each on 16 vCPUs (AMD EPYC).", "Of these, the runs added for the analysis of the shells (methods run: r²SCAN) used 7.7 vCPU-minutes.", "Of these, the runs added for the analysis of the band edges (methods run: r²SCAN) used 5.6 vCPU-minutes.", "A calculation may also rest on runs that weren't added for it."]}}